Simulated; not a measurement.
{"material": "Cd on GaN(0001)", "family": "contacts to nitride semiconductors", "design": {"semiconductor": "GaN", "face": "(0001)", "contact": "Cd"}, "name": "Cd on GaN(0001)", "semiconductor": "GaN", "semiconductor_face": "(0001)", "contact": "Cd", "contact_structure": "hcp", "contact_space_group": "P6_3/mmc", "spin": "none, so any magnetic order is left out", "terminating_element": null, "segregated_element": null, "method": "Periodic cells of alternating semiconductor and contact, each with two interfaces and its own orientation of the contact, which takes the strain. The learned potential PET-MAD chose each cell's endings and arrangement. Our DFT code then relaxed all but the semiconductor's middle in r²SCAN (PAW, 480 eV). A barrier joins r²SCAN's Fermi level to the bulk's HSE06 band edges through the electrostatic potential in that middle, with spin–orbit coupling in the valence edge. It is the named face's, and the interface energy is the mean of that face's and the opposite one's. The interface energy is against the bulk semiconductor and the strained contact, whose strain energy is the learned potential's, at the chemical potentials given, which are in the middle of any range that is left free, and against the pure element for any added atoms. That with no reservoir has each cell at the potentials that favour it least, of those that the two crystals allow. A relaxation has settled once its forces are under 0.12 eV/Å and the next step promises under 0.03 eV, or once they are under 0.35 eV/Å and two steps have gained under 0.03 eV.", "check_against_measurements": {"summary": "This method failed its comparison with measurements on such contacts. Against published electron barriers of 13 contacts on GaN and AlN, it was 1.16 eV off (root mean square), though studies of n-type and p-type layers differ by more than that among themselves. Within one study, the difference between two contacts was 1.00 eV off, which is worse than the 0.42 eV of predicting none. AlGaN₂, BN, most compounds and interface energies are unchecked. That comparison came before the search was made to favour stoichiometric faces, and a rerun of most of its cases was still worse than predicting none. The calculated gaps of GaN and AlN are 3.15 and 5.61 eV, against a measured 3.43 (Liu et al., MRS Proceedings) and 6.02 (Physical Review B 82, 075208, 2010). So these values are this method's, and aren't known to be a real contact's.", "properties": {}}, "notes": ["on this polar face the barrier is rough, as the potential's slope in the semiconductor's middle is followed in a straight line to the face", "every interface is clean and at 0 K; the search lets the outer 3 to 4 Å of each crystal mix, which for a reactive metal can take up most or all of the contact, as that may be only 11 Å thick", "the search is short and can miss the lowest arrangement, and the barriers have no image lowering or band bending", "the k-mesh is shifted to leave out the zone's centre, so states at a band's very edge aren't sampled; a negative barrier means that the Fermi level lies in the band, and its size is rough", "VASP supplied the band edges' small steps from the k-mesh to the true extrema, and the spin–orbit shift", "in choosing the cells, any more or less N than a stoichiometric face has was priced at whichever end of the semiconductor's range of chemical potentials favours it least", "the search could add or remove outer atoms, so the element that meets the contact needn't be the one that usually ends this face"], "electron_barrier_eV": 0.59, "hole_barrier_eV": 2.56, "hse06_band_gap_eV": 3.15, "interface_energy_J_per_m2": 0.96, "interface_energy_with_no_reservoir_J_per_m2": 0.96, "values_are": "means over the cells", "cells_without_a_result": 0, "barrier_standard_error_eV": 0.19, "barrier_standard_error_is": "from the 0.27 eV by which such a contact's cells usually scatter", "chemical_potentials_against_the_elements_eV": {"Ga": -0.65, "N": -0.65, "Cd": 0.0}, "cells": [{"contact_face": "(0001)", "contact_strains_percent": [-6.9, -6.9], "area_angstrom2": 26.4, "formula": "Cd26Ga27N27", "electron_barrier_eV": 0.77, "hole_barrier_eV": 2.38, "interface_energy_J_per_m2": 0.73, "rough_electron_barrier_at_the_opposite_face_eV": 2.34, "k_mesh": [6, 6, 1], "largest_force_eV_per_angstrom": 0.053, "relaxation_settled": true, "thickest_mixed_layer_angstrom": 0.0, "contact_atoms": 26, "contact_atoms_over_3.6_angstrom_from_the_semiconductors": 20, "structure_from_the_learned_potential": {"lattice_angstrom": [[0.0, 5.523, 0.0], [-4.783, -2.761, 0.0], [-0.93, -0.919, 45.998]], "species": ["Cd", "Cd", "Cd", "Cd", "Cd", "Cd", "Cd", "Cd", "N", "N", "N", "Ga", "Ga", "Ga", "N", "N", "N", "Ga", "Ga", "Ga", "N", "N", "N", "Ga", "Ga", "Ga", "N", "N", "N", "Ga", "Ga", "Ga", "N", "N", "N", "Ga", "Ga", "Ga", "N", "N", "N", "Ga", "Ga", "Ga", "N", "N", "N", "Ga", "Ga", "Ga", "Ga", "N", "N", "N", "Ga", "Ga", "N", "N", "Ga", "Ga", "N", "Ga", "Cd", "Cd", "Cd", "Cd", "Cd", "Cd", "Cd", "Cd", "Cd", "Cd", "Cd", "Cd", "Cd", "Cd", "Cd", "Cd", "Cd", "Cd"], "cartesian_positions_angstrom": [[-1.516, 2.778, -17.41], [-0.018, -0.248, -17.191], [-3.266, -0.056, -17.58], [-3.152, 3.717, -15.104], [-1.637, 0.955, -15.091], [-3.271, 0.033, -12.879], [0.001, 5.419, -12.874], [-1.51, 2.799, -12.863], [-3.182, 0.001, -10.669], [-1.591, 2.758, -10.654], [0.001, 0.002, -10.655], [-4.775, -0.921, -10.053], [-3.186, 1.842, -10.054], [-1.592, -0.92, -10.054], [-4.785, -0.922, -8.086], [-3.184, 1.838, -8.086], [-1.594, -0.916, -8.086], [-4.779, -2.762, -7.465], [-1.593, 2.765, -7.466], [-3.19, -0.002, -7.465], [-3.19, 0.001, -5.505], [0.005, -0.003, -5.504], [-1.589, 2.766, -5.505], [0.002, 1.839, -4.876], [-1.593, -0.917, -4.876], [-3.182, 1.842, -4.876], [0.0, 1.841, -2.917], [-1.594, -0.92, -2.917], [-3.188, 1.841, -2.917], [-3.188, 0.0, -2.277], [0.0, 0.0, -2.277], [-1.594, 2.761, -2.277], [-3.188, 0.0, -0.32], [0.0, 0.0, -0.32], [-1.594, 2.761, -0.32], [0.0, 1.841, 0.32], [-1.594, -0.92, 0.32], [-3.188, 1.841, 0.32], [0.0, 1.841, 2.277], [-1.594, -0.92, 2.277], [-3.188, 1.841, 2.277], [-3.188, 0.0, 2.917], [0.0, 0.0, 2.917], [-1.594, 2.761, 2.917], [-3.189, 0.002, 4.878], [-0.001, 0.001, 4.879], [-1.592, 2.759, 4.877], [0.003, 1.843, 5.504], [-1.596, -0.921, 5.499], [-3.187, 1.84, 5.503], [-3.187, -0.007, 8.089], [-1.597, -0.933, 7.467], [-4.78, -0.931, 7.469], [-3.194, 1.832, 7.466], [-0.008, -0.01, 8.089], [-1.597, 2.752, 8.084], [-1.59, 2.751, 10.047], [-0.013, -0.008, 10.057], [-4.779, -0.928, 10.699], [-3.195, 1.843, 10.718], [-3.188, 0.002, 10.049], [-1.603, -0.933, 10.727], [-4.838, 0.888, 13.238], [-1.6, 0.929, 13.2], [-3.299, 3.66, 13.211], [-3.143, 1.774, 15.629], [-4.862, -0.942, 16.018], [-1.788, 4.6, 15.588], [-4.913, 1.858, 17.958], [-2.591, 3.388, 18.324], [-5.014, 4.639, 19.206], [-2.723, 6.21, 19.841], [-5.662, -0.695, 22.216], [-3.425, 1.028, 23.237], [-5.284, 2.062, 21.101], [-3.066, 3.802, 21.918], [-1.879, 2.925, 25.024], [-4.303, 1.518, 26.179], [-1.932, 0.087, 26.224], [-4.323, -1.312, 24.894]]}, "structure_relaxed_in_r2scan": {"lattice_angstrom": [[0.0, 5.523, 0.0], [-4.783, -2.761, 0.0], [-1.02, -1.064, 46.029]], "species": ["Cd", "Cd", "Cd", "Cd", "Cd", "Cd", "Cd", "Cd", "N", "N", "N", "Ga", "Ga", "Ga", "N", "N", "N", "Ga", "Ga", "Ga", "N", "N", "N", "Ga", "Ga", "Ga", "N", "N", "N", "Ga", "Ga", "Ga", "N", "N", "N", "Ga", "Ga", "Ga", "N", "N", "N", "Ga", "Ga", "Ga", "N", "N", "N", "Ga", "Ga", "Ga", "Ga", "N", "N", "N", "Ga", "Ga", "N", "N", "Ga", "Ga", "N", "Ga", "Cd", "Cd", "Cd", "Cd", "Cd", "Cd", "Cd", "Cd", "Cd", "Cd", "Cd", "Cd", "Cd", "Cd", "Cd", "Cd", "Cd", "Cd"], "cartesian_positions_angstrom": [[-1.516, 2.763, -17.391], [-0.043, -0.223, -17.265], [-3.292, -0.041, -17.607], [-3.172, 3.624, -15.107], [-1.592, 0.938, -15.098], [-3.252, 0.02, -12.874], [-0.002, 5.442, -12.853], [-1.536, 2.786, -12.841], [-3.191, -0.002, -10.671], [-1.596, 2.76, -10.651], [-0.004, -0.002, -10.656], [-4.783, -0.922, -10.053], [-3.191, 1.838, -10.054], [-1.599, -0.92, -10.052], [-4.782, -0.922, -8.086], [-3.189, 1.839, -8.087], [-1.597, -0.921, -8.086], [-4.783, -2.763, -7.465], [-1.595, 2.76, -7.466], [-3.189, -0.0, -7.462], [-3.189, -0.001, -5.5], [0.001, -0.001, -5.502], [-1.595, 2.762, -5.502], [-0.001, 1.84, -4.878], [-1.594, -0.92, -4.878], [-3.188, 1.84, -4.878], [0.0, 1.841, -2.917], [-1.594, -0.92, -2.917], [-3.188, 1.841, -2.917], [-3.188, 0.0, -2.277], [0.0, 0.0, -2.277], [-1.594, 2.761, -2.277], [-3.188, 0.0, -0.32], [0.0, 0.0, -0.32], [-1.594, 2.761, -0.32], [0.0, 1.841, 0.32], [-1.594, -0.92, 0.32], [-3.188, 1.841, 0.32], [0.0, 1.841, 2.277], [-1.594, -0.92, 2.277], [-3.188, 1.841, 2.277], [-3.188, 0.0, 2.917], [0.0, 0.0, 2.917], [-1.594, 2.761, 2.917], [-3.19, -0.004, 4.877], [-0.002, -0.004, 4.878], [-1.596, 2.758, 4.877], [-0.002, 1.838, 5.505], [-1.596, -0.924, 5.504], [-3.19, 1.837, 5.505], [-3.191, -0.006, 8.095], [-1.597, -0.926, 7.465], [-4.787, -0.925, 7.466], [-3.192, 1.836, 7.465], [-0.004, -0.006, 8.091], [-1.599, 2.757, 8.096], [-1.6, 2.753, 10.061], [-0.003, -0.008, 10.051], [-4.786, -0.93, 10.718], [-3.196, 1.829, 10.738], [-3.192, -0.011, 10.058], [-1.594, -0.929, 10.747], [-4.824, 0.92, 13.211], [-1.591, 0.919, 13.174], [-3.264, 3.66, 13.21], [-3.13, 1.751, 15.646], [-4.818, -0.963, 15.944], [-1.708, 4.605, 15.582], [-4.874, 1.86, 17.984], [-2.596, 3.455, 18.281], [-5.053, 4.641, 19.194], [-2.782, 6.259, 19.879], [-5.676, -0.71, 22.215], [-3.455, 1.075, 23.245], [-5.275, 2.054, 21.043], [-3.046, 3.846, 21.972], [-1.873, 2.928, 25.034], [-4.301, 1.535, 26.22], [-1.924, 0.112, 26.167], [-4.312, -1.301, 24.878]]}}, {"contact_face": "(0001)", "contact_strains_percent": [-5.2, -5.2], "area_angstrom2": 61.6, "formula": "Cd54Ga63N63", "electron_barrier_eV": 0.41, "hole_barrier_eV": 2.75, "interface_energy_J_per_m2": 1.19, "rough_electron_barrier_at_the_opposite_face_eV": 2.18, "k_mesh": [4, 4, 1], "largest_force_eV_per_angstrom": 0.071, "relaxation_settled": true, "thickest_mixed_layer_angstrom": 0.0, "contact_atoms": 54, "contact_atoms_over_3.6_angstrom_from_the_semiconductors": 40, "structure_from_the_learned_potential": {"lattice_angstrom": [[-1.594, 8.284, 0.0], [-6.377, -5.523, 0.0], [0.093, -5.335, 43.5]], "species": ["Cd", "Cd", "Cd", "Cd", "Cd", "Cd", "Cd", "Cd", "Cd", "Cd", "Cd", "Cd", "Cd", "Cd", "Cd", "Cd", "Cd", "Cd", "N", "N", "N", "N", "N", "N", "N", "Ga", "Ga", "Ga", "Ga", "Ga", "Ga", "Ga", "N", "N", "N", "N", "N", "N", "N", "Ga", "Ga", "Ga", "Ga", "Ga", "Ga", "Ga", "N", "N", "N", "N", "N", "N", "N", "Ga", "Ga", "Ga", "Ga", "Ga", "Ga", "Ga", "N", "N", "N", "N", "N", "N", "N", "Ga", "Ga", "Ga", "Ga", "Ga", "Ga", "Ga", "N", "N", "N", "N", "N", "N", "N", "Ga", "Ga", "Ga", "Ga", "Ga", "Ga", "Ga", "N", "N", "N", "N", "N", "N", "N", "Ga", "Ga", "Ga", "Ga", "Ga", "Ga", "Ga", "N", "N", "N", "N", "N", "N", "N", "Ga", "Ga", "Ga", "Ga", "Ga", "Ga", "Ga", "Ga", "N", "N", "N", "N", "N", "N", "Ga", "Ga", "N", "Ga", "Ga", "Ga", "Ga", "Ga", "N", "N", "Ga", "N", "N", "N", "Ga", "N", "Ga", "Ga", "N", "Ga", "Ga", "Cd", "Cd", "Cd", "Cd", "Cd", "Cd", "Cd", "Cd", "Cd", "Cd", "Cd", "Cd", "Cd", "Cd", "Cd", "Cd", "Cd", "Cd", "Cd", "Cd", "Cd", "Cd", "Cd", "Cd", "Cd", "Cd", "Cd", "Cd", "Cd", "Cd", "Cd", "Cd", "Cd", "Cd", "Cd", "Cd"], "cartesian_positions_angstrom": [[-6.537, 0.049, -17.498], [-4.6, -2.448, -17.278], [-5.096, 2.521, -17.099], [-2.788, 4.429, -17.15], [-2.273, -0.796, -16.874], [-6.278, -4.723, -16.674], [-2.622, 1.876, -15.462], [-4.669, -0.036, -15.24], [-6.652, -2.101, -15.21], [-1.614, 6.522, -15.133], [-4.78, 4.664, -15.042], [-4.821, 2.72, -12.906], [-6.373, -5.49, -12.902], [-3.196, 5.578, -12.848], [-3.118, 0.012, -12.862], [-6.391, 0.001, -12.876], [-1.625, 2.702, -12.825], [-4.832, -2.812, -12.864], [-6.375, -0.003, -10.679], [-3.184, 5.525, -10.651], [-4.78, 2.755, -10.672], [-4.783, -2.76, -10.662], [-3.18, -0.001, -10.654], [-1.597, 2.762, -10.642], [-6.373, -5.518, -10.659], [-4.781, 4.597, -10.062], [-4.777, -0.92, -10.061], [-1.591, 4.605, -10.052], [-6.375, 1.843, -10.062], [-1.584, -0.917, -10.044], [-3.194, 1.84, -10.045], [-6.372, -3.684, -10.045], [-4.781, 4.601, -8.095], [-4.781, -0.919, -8.095], [-1.59, 4.604, -8.09], [-6.374, 1.84, -8.094], [-3.188, 1.842, -8.085], [-6.375, -3.68, -8.084], [-1.591, -0.92, -8.083], [-4.779, -2.759, -7.466], [-7.967, 2.761, -7.463], [-3.187, 0.0, -7.463], [-4.783, 2.763, -7.464], [-3.187, 5.522, -7.465], [-6.373, 0.001, -7.464], [-1.593, 2.763, -7.463], [-4.782, -2.761, -5.505], [-6.376, -0.0, -5.505], [-3.188, 0.001, -5.504], [-4.783, 2.761, -5.504], [0.001, -0.001, -5.504], [-1.593, 2.761, -5.504], [-3.188, 5.522, -5.505], [-6.375, -3.682, -4.874], [-1.593, 4.602, -4.873], [-4.781, -0.92, -4.873], [-6.376, 1.841, -4.872], [-1.594, -0.92, -4.874], [-3.187, 1.842, -4.873], [-4.782, 4.602, -4.873], [-6.377, -3.682, -2.917], [-1.594, 4.602, -2.917], [-4.783, -0.92, -2.917], [-6.377, 1.841, -2.917], [-1.594, -0.92, -2.917], [-3.188, 1.841, -2.917], [-4.783, 4.602, -2.917], [-4.783, -2.761, -2.277], [-6.377, 0.0, -2.277], [-3.188, 0.0, -2.277], [-4.783, 2.761, -2.277], [0.0, 0.0, -2.277], [-1.594, 2.761, -2.277], [-3.188, 5.522, -2.277], [-4.783, -2.761, -0.32], [-6.377, 0.0, -0.32], [-3.188, 0.0, -0.32], [-4.783, 2.761, -0.32], [0.0, 0.0, -0.32], [-1.594, 2.761, -0.32], [-3.188, 5.522, -0.32], [-6.377, -3.682, 0.32], [-1.594, 4.602, 0.32], [-4.783, -0.92, 0.32], [-6.377, 1.841, 0.32], [-1.594, -0.92, 0.32], [-3.188, 1.841, 0.32], [-4.783, 4.602, 0.32], [-6.377, -3.682, 2.277], [-1.594, 4.602, 2.277], [-4.783, -0.92, 2.277], [-6.377, 1.841, 2.277], [-1.594, -0.92, 2.277], [-3.188, 1.841, 2.277], [-4.783, 4.602, 2.277], [-4.783, -2.761, 2.917], [-6.377, 0.0, 2.917], [-3.188, 0.0, 2.917], [-4.783, 2.761, 2.917], [0.0, 0.0, 2.917], [-1.594, 2.761, 2.917], [-3.188, 5.522, 2.917], [-4.78, -2.766, 4.88], [-6.376, 0.004, 4.879], [-3.189, -0.002, 4.886], [-4.783, 2.76, 4.877], [0.001, -0.002, 4.885], [-1.598, 2.759, 4.879], [-3.191, 5.524, 4.883], [-6.378, -3.68, 5.495], [-1.592, 4.604, 5.493], [-4.787, -0.925, 5.496], [-6.372, 1.844, 5.505], [-1.593, -0.921, 5.503], [-3.193, 1.843, 5.498], [-4.783, 4.597, 5.504], [0.017, 0.016, 8.069], [-4.79, -0.93, 7.466], [-3.198, 1.845, 7.467], [-1.591, 4.606, 7.457], [-4.787, 4.593, 7.479], [-6.371, 1.843, 7.479], [-1.592, -0.923, 7.495], [-4.781, 2.76, 8.121], [-3.186, 5.499, 8.067], [-6.383, -3.677, 7.462], [-6.379, -0.0, 8.093], [-4.788, -2.768, 8.091], [-3.21, 0.007, 8.055], [-1.604, 2.768, 8.073], [-6.367, 1.827, 10.767], [-6.366, 0.001, 10.054], [-3.204, -0.008, 10.047], [-1.591, -0.919, 10.433], [-4.773, 2.757, 10.113], [-4.792, -2.79, 10.059], [-3.176, 5.509, 10.073], [-6.425, -3.647, 10.725], [-1.624, 2.78, 10.014], [-4.786, 4.6, 10.758], [-1.565, 4.593, 10.741], [-7.962, 2.78, 10.077], [-4.793, -0.949, 10.708], [-3.171, 1.834, 10.749], [-6.994, 1.646, 13.384], [-4.1, 0.215, 13.323], [-3.46, -2.587, 13.337], [-1.622, 1.616, 13.184], [-2.33, 4.878, 13.54], [-6.176, -1.745, 13.163], [-4.48, 2.982, 13.77], [-1.561, -0.768, 14.822], [-5.656, -4.094, 14.945], [-4.115, -1.701, 16.219], [-2.413, 2.822, 16.093], [-6.845, -0.644, 16.019], [-3.594, -4.434, 17.178], [-4.696, 1.122, 16.32], [-5.799, -6.205, 17.145], [-2.254, 0.29, 17.756], [-1.465, -2.642, 17.175], [-6.323, -3.115, 17.793], [-2.842, -3.149, 19.871], [-4.993, -4.984, 19.91], [-3.878, 2.115, 19.44], [-0.735, -1.258, 19.875], [-6.09, 0.593, 20.884], [-3.364, -0.422, 20.967], [-1.623, 4.157, 19.447], [-5.495, -2.218, 20.735], [-1.355, 1.566, 20.943], [-3.518, -2.333, 23.87], [-5.873, -3.84, 23.376], [-3.207, -4.943, 22.384], [-1.684, -0.192, 23.496], [-5.391, -6.624, 23.579], [-4.294, 0.79, 23.857], [-1.002, -2.975, 22.382], [-6.456, -1.132, 23.737], [-2.414, 2.88, 24.079]]}, "structure_relaxed_in_r2scan": {"lattice_angstrom": [[-1.594, 8.284, 0.0], [-6.377, -5.523, 0.0], [0.167, -5.353, 43.465]], "species": ["Cd", "Cd", "Cd", "Cd", "Cd", "Cd", "Cd", "Cd", "Cd", "Cd", "Cd", "Cd", "Cd", "Cd", "Cd", "Cd", "Cd", "Cd", "N", "N", "N", "N", "N", "N", "N", "Ga", "Ga", "Ga", "Ga", "Ga", "Ga", "Ga", "N", "N", "N", "N", "N", "N", "N", "Ga", "Ga", "Ga", "Ga", "Ga", "Ga", "Ga", "N", "N", "N", "N", "N", "N", "N", "Ga", "Ga", "Ga", "Ga", "Ga", "Ga", "Ga", "N", "N", "N", "N", "N", "N", "N", "Ga", "Ga", "Ga", "Ga", "Ga", "Ga", "Ga", "N", "N", "N", "N", "N", "N", "N", "Ga", "Ga", "Ga", "Ga", "Ga", "Ga", "Ga", "N", "N", "N", "N", "N", "N", "N", "Ga", "Ga", "Ga", "Ga", "Ga", "Ga", "Ga", "N", "N", "N", "N", "N", "N", "N", "Ga", "Ga", "Ga", "Ga", "Ga", "Ga", "Ga", "Ga", "N", "N", "N", "N", "N", "N", "Ga", "Ga", "N", "Ga", "Ga", "Ga", "Ga", "Ga", "N", "N", "Ga", "N", "N", "N", "Ga", "N", "Ga", "Ga", "N", "Ga", "Ga", "Cd", "Cd", "Cd", "Cd", "Cd", "Cd", "Cd", "Cd", "Cd", "Cd", "Cd", "Cd", "Cd", "Cd", "Cd", "Cd", "Cd", "Cd", "Cd", "Cd", "Cd", "Cd", "Cd", "Cd", "Cd", "Cd", "Cd", "Cd", "Cd", "Cd", "Cd", "Cd", "Cd", "Cd", "Cd", "Cd"], "cartesian_positions_angstrom": [[-6.576, 0.066, -17.497], [-4.66, -2.435, -17.25], [-5.048, 2.453, -17.071], [-2.743, 4.317, -17.171], [-2.262, -0.892, -16.913], [-6.313, -4.741, -16.722], [-2.591, 1.788, -15.425], [-4.675, -0.062, -15.278], [-6.648, -2.141, -15.177], [-1.68, 6.513, -15.126], [-4.72, 4.705, -15.06], [-4.82, 2.763, -12.905], [-6.281, -5.52, -12.891], [-3.204, 5.6, -12.83], [-3.156, 0.001, -12.852], [-6.375, 0.015, -12.874], [-1.638, 2.715, -12.803], [-4.818, -2.778, -12.859], [-6.379, 0.0, -10.679], [-3.187, 5.527, -10.65], [-4.78, 2.76, -10.675], [-4.783, -2.757, -10.66], [-3.185, 0.004, -10.654], [-1.599, 2.764, -10.638], [-6.379, -5.512, -10.667], [-4.784, 4.6, -10.06], [-4.782, -0.918, -10.059], [-1.593, 4.609, -10.05], [-6.377, 1.846, -10.066], [-1.59, -0.912, -10.05], [-3.198, 1.843, -10.045], [-6.373, -3.68, -10.048], [-4.783, 4.602, -8.091], [-4.783, -0.918, -8.091], [-1.592, 4.605, -8.086], [-6.376, 1.841, -8.095], [-3.19, 1.842, -8.082], [-6.376, -3.68, -8.084], [-1.593, -0.918, -8.085], [-4.781, -2.759, -7.465], [-7.969, 2.762, -7.464], [-3.188, 0.001, -7.463], [-4.784, 2.763, -7.464], [-3.188, 5.523, -7.465], [-6.375, 0.002, -7.463], [-1.593, 2.763, -7.463], [-4.782, -2.76, -5.503], [-6.376, 0.001, -5.502], [-3.188, 0.0, -5.502], [-4.783, 2.762, -5.502], [0.001, 0.0, -5.502], [-1.594, 2.762, -5.501], [-3.188, 5.522, -5.503], [-6.376, -3.681, -4.877], [-1.594, 4.603, -4.876], [-4.782, -0.92, -4.876], [-6.377, 1.841, -4.875], [-1.594, -0.92, -4.877], [-3.188, 1.841, -4.877], [-4.782, 4.603, -4.876], [-6.377, -3.682, -2.917], [-1.594, 4.602, -2.917], [-4.783, -0.92, -2.917], [-6.377, 1.841, -2.917], [-1.594, -0.92, -2.917], [-3.188, 1.841, -2.917], [-4.783, 4.602, -2.917], [-4.783, -2.761, -2.277], [-6.377, 0.0, -2.277], [-3.188, 0.0, -2.277], [-4.783, 2.761, -2.277], [0.0, 0.0, -2.277], [-1.594, 2.761, -2.277], [-3.188, 5.522, -2.277], [-4.783, -2.761, -0.32], [-6.377, 0.0, -0.32], [-3.188, 0.0, -0.32], [-4.783, 2.761, -0.32], [0.0, 0.0, -0.32], [-1.594, 2.761, -0.32], [-3.188, 5.522, -0.32], [-6.377, -3.682, 0.32], [-1.594, 4.602, 0.32], [-4.783, -0.92, 0.32], [-6.377, 1.841, 0.32], [-1.594, -0.92, 0.32], [-3.188, 1.841, 0.32], [-4.783, 4.602, 0.32], [-6.377, -3.682, 2.277], [-1.594, 4.602, 2.277], [-4.783, -0.92, 2.277], [-6.377, 1.841, 2.277], [-1.594, -0.92, 2.277], [-3.188, 1.841, 2.277], [-4.783, 4.602, 2.277], [-4.783, -2.761, 2.917], [-6.377, 0.0, 2.917], [-3.188, 0.0, 2.917], [-4.783, 2.761, 2.917], [0.0, 0.0, 2.917], [-1.594, 2.761, 2.917], [-3.188, 5.522, 2.917], [-4.791, -2.757, 4.881], [-6.385, 0.011, 4.879], [-3.196, 0.006, 4.886], [-4.793, 2.768, 4.878], [-0.009, 0.004, 4.885], [-1.607, 2.768, 4.879], [-3.201, 5.53, 4.884], [-6.39, -3.674, 5.497], [-1.602, 4.612, 5.495], [-4.796, -0.915, 5.5], [-6.382, 1.851, 5.511], [-1.603, -0.914, 5.51], [-3.205, 1.852, 5.504], [-4.794, 4.604, 5.51], [0.0, 0.033, 8.082], [-4.811, -0.909, 7.462], [-3.22, 1.86, 7.47], [-1.608, 4.62, 7.451], [-4.803, 4.606, 7.478], [-6.386, 1.863, 7.481], [-1.61, -0.908, 7.494], [-4.799, 2.776, 8.149], [-3.201, 5.511, 8.081], [-6.402, -3.663, 7.456], [-6.402, 0.019, 8.103], [-4.808, -2.751, 8.091], [-3.229, 0.021, 8.066], [-1.621, 2.783, 8.083], [-6.404, 1.856, 10.804], [-6.401, 0.034, 10.053], [-3.232, 0.011, 10.054], [-1.613, -0.904, 10.443], [-4.797, 2.784, 10.138], [-4.824, -2.755, 10.039], [-3.194, 5.526, 10.068], [-6.441, -3.622, 10.739], [-1.644, 2.803, 10.02], [-4.82, 4.643, 10.782], [-1.587, 4.616, 10.779], [-7.988, 2.81, 10.077], [-4.829, -0.916, 10.712], [-3.189, 1.856, 10.768], [-6.816, 1.519, 13.401], [-4.023, 0.132, 13.374], [-3.339, -2.706, 13.3], [-1.661, 1.684, 13.147], [-2.202, 4.794, 13.557], [-6.052, -1.84, 13.088], [-4.389, 2.9, 13.985], [-1.439, -0.805, 14.667], [-5.598, -4.14, 14.85], [-4.039, -1.731, 16.09], [-2.342, 2.805, 16.098], [-6.769, -0.658, 16.027], [-3.589, -4.403, 17.244], [-4.652, 1.11, 16.492], [-5.809, -6.178, 17.044], [-2.167, 0.282, 17.698], [-1.433, -2.671, 17.124], [-6.239, -3.076, 17.809], [-2.802, -3.187, 19.926], [-5.004, -4.98, 19.887], [-3.88, 2.104, 19.431], [-0.719, -1.268, 19.806], [-6.092, 0.618, 20.907], [-3.348, -0.429, 20.89], [-1.599, 4.158, 19.452], [-5.48, -2.217, 20.807], [-1.352, 1.565, 20.92], [-3.51, -2.369, 23.814], [-5.88, -3.86, 23.339], [-3.23, -4.986, 22.37], [-1.683, -0.238, 23.432], [-5.385, -6.664, 23.56], [-4.296, 0.73, 23.842], [-0.965, -3.012, 22.34], [-6.453, -1.179, 23.881], [-2.414, 2.817, 23.978]]}}], "run_times": ["structure search with the learned potential PET-MAD, 2 runs (80 to 180 atoms): 427 to 735 s each on 16 vCPUs (AMD EPYC).", "r²SCAN relaxation in our DFT code, 2 runs (80 to 180 atoms): 154 to 362 s each on 16 vCPUs (AMD EPYC).", "r²SCAN single point in our DFT code (80 atoms): 248 s on 16 vCPUs (AMD EPYC).", "r²SCAN single point in our DFT code (180 atoms): 408 s on 16 vCPUs (AMD EPYC)."]}